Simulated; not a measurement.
{"formula": "V2O5", "space_group": "Cmcm", "property": "point defect", "of": {"defect": "N on O's site", "site": ["O", "8f", 0, 0.2506, 0.5682]}, "method": {"name": "HSE06 supercell at one k-point, with the atoms held where r²SCAN+rVV10 left them after a search in PBEsol, and corrected for its size", "program": "VASP 6.6.1, with our DFT code for the band gap and the permittivities, and pydefect 0.10.1 for the correction"}, "notes": ["Charges from +3 to −1 were calculated, in a supercell of 70 atoms whose images lie 9.7 Å apart. There, at one mean-value k-point, away from Γ, VASP relaxed 20 defect structures with PBEsol, and then, with r²SCAN+rVV10, the best at each charge that the defect held. A relaxation stops, often at its first step in the second functional, once it is predicted to gain under 4 meV more in the first or 8 meV in the second, and that gain is counted. One that runs out of steps may have up to 50 meV left. The size correction (after Kumagai and Oba) uses a static permittivity of 3.4 to 17.3 by axis. Of three sites it is on the one that is lowest at a charge of −1, by 0.30 and 0.65 eV in PBEsol. Its other charges were started only there, and on another site its levels may differ.", "In such a compound of V, HSE06's gap may be too wide as well as too narrow, and the levels' depths err with it.", "The remaining notes are on the crystal's structure and ground state.", "In our tests on thirteen oxides of pentavalent V, the gap in r²SCAN was from 13% narrower than the measured one to 30% wider, and more often wider."], "caution": "Some of these results are doubtful; see the notes after them.", "values": {"host_band_gap_eV": 3.7, "stable_charges": null, "transition_levels": [{"charges": "+3/+2", "above_valence_band_eV": 2.5, "below_conduction_band_eV": 1.2}, {"charges": "+2/-1", "above_valence_band_eV": null, "below_conduction_band_eV": null}]}, "structure": {"cell": {"a": 3.529, "b": 9.737, "c": 11.371}, "sites": [["V", "8f", 0, 0.2031, 0.1047], ["O", "4c", 0, 0.2706, 0.25], ["O", "8f", 0, 0.0433, 0.1197], ["O", "8f", 0, 0.2506, 0.5682]], "relaxed_in": "r²SCAN+rVV10", "starting_structure": "a calculated one from the Alexandria database"}, "ground_state": {"method": "r²SCAN+rVV10", "program": "our DFT code", "energy_above_hull_meV_per_atom": 58, "magnetic_order": "none"}, "notes_on_the_results": {"notes": ["VASP then ran HSE06 on five of the defect's structures and on the perfect cell, with the atoms held. Those are the states that were stable in r²SCAN or might become so, and the hybrid hasn't tested any other charge. The valence-band top is the perfect cell's highest level, moved by r²SCAN's step from its k-point to the true top, and the gap of 3.7 eV is HSE06's by our DFT code.", "The study in r²SCAN has these doubts. The closed shell at a charge of +1 came out unstable beside a stable open one, from whose structure it wasn't started. So a lower form or spin of it may have been missed, and its energy and levels aren't settled. The hybrid ran only on its structures, so a level beside a charge of +1 isn't settled here either.", "As the Fermi level rises through the gap, the defect's charge seems to go from +3 to +2, then −1. (+3/+2) lies 2.50 eV above the valence-band top and 1.20 eV below the conduction-band bottom. (+2/−1) isn't settled, and came out 2.52 eV above the valence-band top and 1.19 eV below the conduction-band bottom. It takes more than one electron at once (negative U), and there the charge +1 lies 0.34 eV higher and 0 lies 0.27 eV higher.", "Counting from the valence-band top, the study from r²SCAN+rVV10's energies, in the same gap, has (+3/+2) at 1.94 eV; (+2/−1) at 2.51 eV. Not all of that study's levels are settled.", "At a charge of −1, it has 3 V at 1.83 to 1.96 Å, where O had 3 V at 1.87 to 2.02 Å. At a charge of +2, with one unpaired electron and 83% of the atoms' spin on one N, one O and one V, it has 1 O at 1.26 Å and 1 V at 1.99 Å, where O had 3 V at 1.87 to 2.02 Å (of which 2 V are now 2.08 to 2.61 Å away), and lies 0.4 Å off the site, and one V atom has moved 1.5 Å off its site. At a charge of +3, with two unpaired electrons and 43% of the atoms' spin on one V, it has 1 O at 1.16 Å, where O had 3 V at 1.87 to 2.02 Å (of which 3 V are now 2.26 to 3.14 Å away), and lies 1.2 Å off the site, and one V atom has moved 1.8 Å off its site.", "At a charge of +3, HSE06 leaves a force of 2.1 eV/Å, net of any in the perfect cell, on an atom, so that state might gain up to some tenths of an eV by relaxing.", "No charge more positive than +3 was calculated, though it may reach one, so a level may be missing. Each charge's spin was chosen at a k-point that splits degenerate levels, and in PBEsol unless another came close there, so a higher one may be the true one. Only the nearest neighbours are listed, so longer bonds may be left out.", "The remaining notes are on the crystal's structure and ground state.", "The crystal lies 58 meV per atom above another structure of this formula, one from our own calculations in space group P4/n.", "Another structure of this formula, a measured one (COD 2020756) in space group Pmmn, lies 44 meV per atom below the crystal."], "on_the_method": {"known_error": "Only two deep acceptors' levels were checked, which were 0.06 and 0.13 eV deeper than measured."}}, "run_times": {"this_property": ["Our DFT code, r²SCAN single point, 2 runs (14 atoms): 4 s (48 k-points) and 14 s (192 k-points) on 4 vCPUs (AMD EPYC).", "Our DFT code, r²SCAN single point with band energies, 4 runs (14 atoms, 48 k-points): from 6 s (bands at 10 k-points) to 15 s (bands at 77 k-points) on 4 vCPUs (AMD EPYC), summing to 40 s.", "Our DFT code, HSE06 single point with band energies (14 atoms, 54 k-points, bands at 5 k-points): 76 s on 16 vCPUs (AMD EPYC).", "Our DFT code, r²SCAN single point with band energies (14 atoms, 96 k-points, bands at 4 k-points): 9 s on 4 vCPUs (AMD EPYC).", "Our DFT code, r²SCAN DFPT Γ-point phonons, permittivity and Born charges with their ground state (14 atoms, 80 k-points, further k-points of its own for the field's response): 30 s on 16 vCPUs (Intel Xeon).", "pydefect, finite-size charge corrections, 27 runs: 2 to 4 s each on 4 vCPUs (AMD EPYC), summing to 72 s.", "Its runs, timed or not, include those on the perfect crystal, and the semilocal search for the defect's structures."]}}